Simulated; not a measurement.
{"formula": "SrCa2RhO6", "space_group": "P2_1/c", "property": "altermagnetism and spin splitting", "method": {"name": "r²SCAN", "program": "dft", "known_error": "Its classing of a given order agreed with a second analysis for all 137 antiferromagnets in our tests, so it is as sure as the calculated order and structure."}, "notes": ["In the calculated order, spins are opposed in all of the Rh–Rh pairs at 5.55 Å and in none at 5.73 Å. The real crystal's pattern can be another.", "The remaining notes are on the crystal's structure and ground state.", "r²SCAN can choose the wrong magnetic order, or give one to a crystal that really has none."], "caution": "The crystal's structure or ground state is in some doubt; see the notes after the results.", "values": {"is_altermagnet": false, "largest_spin_moment_within_a_sphere_μB": 1.28, "best_other_order_less_best_altermagnet_meV_per_magnetic_atom": -5.6}, "structure": {"cell": {"a": 5.547, "b": 6.015, "c": 9.762, "beta": 123.75}, "sites": [["Sr", "2a", 0, 0, 0], ["Ca", "4e", 0.2172, 0.0513, 0.7293], ["Rh", "2d", 0.5, 0, 0.5], ["O", "4e", 0.1741, 0.1616, 0.4634], ["O", "4e", 0.2505, 0.7394, 0.4045], ["O", "4e", 0.4099, 0.0889, 0.285]], "relaxed_in": "r²SCAN", "starting_structure": "a calculated one from the Alexandria database"}, "ground_state": {"method": "r²SCAN", "program": "dft", "energy_above_hull_meV_per_atom": 89, "magnetic_order": "antiferromagnetic"}, "notes_on_the_results": {"notes": ["It isn't an altermagnet, since a translation takes one spin's atoms to the other's, which makes the two spins' bands the same at every k-point. Of the orders that were searched, the best altermagnet lies 5.6 meV per Rh higher. That compares the best order of each sort on the structure and k-points of the search's rougher runs, and so leaves out what each gains by relaxing.", "The remaining notes are on the crystal's structure and ground state.", "Without a U, the gap in r²SCAN of a compound with moments on an open d shell can be several times too narrow.", "The ground state leaves out spin–orbit coupling, which is strong on Rh, and can change or remove the moments, and with them the order and any gap."]}}